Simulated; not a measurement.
{"formula": "Lu5Sn3", "space_group": "P6_3/mcm", "property": "relaxed structure and ground state", "method": {"name": "r²SCAN+rVV10", "program": "dft", "spin_orbit_shift_from": {"band gap": "r²SCAN+rVV10+SOC", "formation energy": "r²SCAN+rVV10+SOC"}, "in_general": "The crystal is relaxed with density functional theory in a plane-wave PAW code, using r²SCAN+rVV10, with spin. That is r²SCAN, a meta-GGA functional, with the nonlocal rVV10 term for dispersion forces. DFT starts from a learned potential's guess (PET-MAD or PET-OMat) where that lies near the starting structure, and from the starting structure too where the guess goes far. A few collinear magnetic orders are tried wherever a moment survives, and the relaxation keeps the starting symmetry unless such an order lowers it. All this is at 0 K, for perfectly ordered crystals, without zero-point energy, spin–orbit coupling or a Hubbard U."}, "values": {"volume_Å3_per_atom": 25.78, "density_g_per_cm3": 9.91, "formation_energy_eV_per_atom": -0.775, "cohesive_energy_eV_per_atom": 4.94, "band_gap_eV": 0.0, "formation_energy_with_spin_orbit_eV_per_atom": -0.777, "band_gap_with_spin_orbit_eV": 0.0, "magnetic_order": "none"}, "structure": {"cell": {"a": 8.683, "c": 6.316}, "sites": [["Lu", "4d", "1/3", "2/3", 0], ["Lu", "6g", 0.2372, 0, 0.25], ["Sn", "6g", 0.6051, 0, 0.25]], "relaxed_in": "r²SCAN+rVV10", "starting_structure": "a calculated one from the Materials Project", "before_relaxation": {"space_group": "P6_3/mcm", "cell": {"a": 8.708, "c": 6.368}, "sites": [["Lu", "4d", "1/3", "2/3", 0], ["Lu", "6g", 0.2373, 0, 0.25], ["Sn", "6g", 0.6054, 0, 0.25]]}}, "notes_on_the_results": {"notes": ["Relaxed Lu₅Sn₃: space group P6_3/mcm, 16 atoms in the primitive cell, 25.78 Å³ per atom, 9.91 g/cm³", "Neighbours: Lu1 has 6 Sn at 3.10 Å and 8 Lu (2 at 3.16 and 6 at 3.74 Å). Lu2 has 5 Sn (2 at 2.99, 1 at 3.19 and 2 at 3.44 Å) and 10 Lu (2 at 3.57, 4 at 3.74 and 4 at 3.77 Å). Sn has 9 Lu at 2.99 to 3.44 Å and 2 Sn at 3.65 Å.", "Formation energy: −0.775 eV per atom, from hcp Lu (space group P6_3/mmc, ferromagnetic in r²SCAN+rVV10, unlike the real metal; the moments lower it by about 25 meV per atom) and grey Sn (space group Fd-3m).", "Magnetism: no moments. No lower state came from starting with parallel or opposed spins.", "Band gap (r²SCAN+rVV10): none, so it is a metal. The density of states at the Fermi level, averaged over about 0.1 eV, is 0.50 per eV per atom.", "In r²SCAN+rVV10 it is a metal with spin–orbit coupling and without it. The coupling hardly changes the density of states at the Fermi level.", "In r²SCAN+rVV10 the coupling lowers the formation energy by 0.002 eV per atom, to −0.777."]}, "run_times": {"this_calculation": ["r²SCAN+rVV10 single point, 2 runs (16 atoms): 12 s (96 k-points, light settings) and 32 s (36 k-points, spin-polarised) on 4 vCPUs (AMD EPYC).", "r²SCAN+rVV10 single point, 10 runs: from 10 s (16 atoms, 288 k-points) to 69 s (32 atoms, 48 k-points, spin-polarised, light settings) on 16 vCPUs (AMD EPYC), summing to 4.0 min.", "r²SCAN+rVV10 relaxation (16 atoms, 150 k-points, 4 steps): 17 s on 16 vCPUs (AMD EPYC).", "r²SCAN+rVV10 single point with band energies (16 atoms, 175 k-points, bands at 78 k-points): 19 s on 16 vCPUs (AMD EPYC).", "r²SCAN+rVV10 single point with density of states (16 atoms, 80 k-points, 640-point k-mesh for the density of states): 12 s on 16 vCPUs (AMD EPYC).", "r²SCAN+rVV10+SOC single point with density of states (16 atoms, 80 k-points, 640-point k-mesh for the density of states): 64 s on 16 vCPUs (Intel Xeon).", "Together these used 97 vCPU-minutes."]}}